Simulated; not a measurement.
{"formula": "Y2Pd6P3", "space_group": "P-62m", "property": "plasma frequency and Fermi velocity", "method": {"name": "r²SCAN", "program": "The DFT code and BoltzTraP2 26.3.1", "known_error": "In our tests on 28 metals, its plasma frequencies missed the measured ones by 13% in the median and were mostly too high, most of all in the magnets Fe and FeSn, at 1.7 and 2.6 times the measured."}, "notes": ["BoltzTraP2 interpolated the bands from 252 irreducible k-points. The sums over the Fermi surface are at 300 K, without spin–orbit coupling. The plasma frequency is Drude's, unscreened. All electrons are taken to have one mean free path λ, which isn't calculated. Correlations that make electrons heavier are left out."], "values": {"plasma_frequency_eV": 3.18, "rms_fermi_velocity_1e5_m_per_s": 4.05, "resistivity_times_mean_free_path_1e-16_ohm_m2": 20.7, "lowest_plasma_frequency_eV": 2.93, "highest_plasma_frequency_eV": 3.63, "resistivity_times_mean_free_path_along_best_axis_1e-16_ohm_m2": 16.0, "resistivity_times_mean_free_path_along_worst_axis_1e-16_ohm_m2": 24.3}, "structure": {"cell": {"a": 7.238, "c": 4.134}, "sites": [["Y", "2c", "1/3", "2/3", 0], ["Pd", "3f", 0.2157, 0, 0], ["Pd", "3g", 0.6884, 0, 0.5], ["P", "3g", 0.3669, 0, 0.5]], "relaxed_in": "r²SCAN", "starting_structure": "a calculated one from the Alexandria database"}, "ground_state": {"method": "r²SCAN", "program": "dft", "energy_above_hull_meV_per_atom": 27, "magnetic_order": "none"}, "notes_on_the_results": {"notes": ["The plasma frequency is 2.93 eV in the ab plane and 3.63 along c, with a root mean square of 3.18. On their own k-mesh, these sums have 0.40 states per eV and atom at the Fermi level.", "The resistivity times λ is 24.3 × 10⁻¹⁶ Ω m² in the ab plane and 16.0 along c, with a harmonic mean of 20.7."]}, "run_times": {"this_property": ["r²SCAN single point with band energies (11 atoms, 360 k-points, bands at 48 k-points): 29 s on 4 vCPUs (AMD EPYC).", "r²SCAN single point with band energies, 4 runs (11 atoms, 360 k-points): from 16 s (bands at 108 k-points) to 30 s (bands at 320 k-points) on 16 vCPUs (AMD EPYC), summing to 92 s.", "BoltzTraP2, band interpolation and Boltzmann transport, 3 runs (11 atoms, 5 bands): from 3 s (108 irreducible k-points) to 4 s (48 irreducible k-points) on 4 vCPUs (AMD EPYC), summing to 10 s.", "Together these used 27 vCPU-minutes."]}}